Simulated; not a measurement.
{"material": "amorphous SiO₂/largely crystalline HfO₂ with an oxide layer of 50% Bi and 50% Rb", "family": "dipole layers between amorphous silica and largely crystalline hafnia", "design": {"dopant": "Rb", "codopant": "Bi", "share": 50}, "added_cations_1e14_per_cm2": {"Bi": 3.63, "Rb": 3.63}, "method": "Learned potentials made this structure. NEP89 quenched the two films, and PET-MAD relaxed them, and then, with every mass set to 25 u, melted the middle of the stack at 5000 K, held it at 3200 K for 4.5 ps, cooled it to 1400 K in 9 ps and then to 100 K, and relaxed it. r²SCAN at 500 eV (PAW, Γ point, dipole correction) then relaxed it for up to 12 steps, towards 0.12 eV/Å. Atoms tagged 0 stayed where the potentials put them, and those tagged 2 moved as one body. The undoped stacks' and crystalline oxides' values were calculated beforehand in the DFT code, with the same PAW files. A threshold shift is the vacuum step of a blank, which is the same stack with a layer of HfO₂, less this stack's.", "check_against_measurements": "This method missed its check: for six elements, differences between mean shifts were 0.32 V off, where 0.25 was allowed and predicting no change gives 0.44. That supports a large change's direction, and not its size. The other quantities are unchecked. No measured shift was compared for Bi. No measured shift was compared for Rb.", "limits": "There is no silicon channel, gate metal or fixed charge, and the layer was put at the interface by hand. The potentials have no explicit long-range electrostatics. PET-MAD's energies favour large dipoles more than r²SCAN's do, so it probably exaggerates differences between layers. The slab's free faces can set its gap. The melt's height is fixed by an assumed volume for each oxide, which the added thickness mostly repeats.", "note": "This is one small glass. Its step scatters from glass to glass by 0.6 to 1.2 V, depending on the layer, so only the mean of many is a prediction. A state's shares are as the DFT code divides it among the atoms, and another division would give other shares.", "zero_of_the_shifts": "The blank only adds HfO₂ to HfO₂, which should shift nothing, yet its vacuum step lies 0.26 ± 0.05 V from that of the stack with no layer, for an unknown cause. So the zero of these shifts is unsure by about that much, and those from the blank were mostly more negative than the measured ones.", "threshold_shift_of_all_cells_V": {"mean": -1.422, "standard_error": 0.084, "cells": 125, "mean_from_the_stack_with_no_layer": -1.171}, "r2SCAN": {"vacuum_step_hafnia_less_silica_eV": -1.539, "slab_gap_eV": 3.438, "highest_filled_state_shares": {"O": 0.93, "Si": 0.05, "Hf": 0.0, "Bi": 0.0, "Rb": 0.02}, "lowest_empty_state_shares": {"O": 0.43, "Si": 0.01, "Hf": 0.06, "Bi": 0.48, "Rb": 0.03}, "threshold_shift_V": -0.105, "largest_force_left_eV_per_angstrom": 0.094, "dopants": {"Bi": {"effective_coordination_number": 3.84, "oxygen_bond_angstrom": 2.208, "share_of_its_oxygens_on_Si": 0.23, "share_of_its_oxygens_on_Hf": 0.69}, "Rb": {"effective_coordination_number": 6.1, "oxygen_bond_angstrom": 2.871, "share_of_its_oxygens_on_Si": 0.35, "share_of_its_oxygens_on_Hf": 0.7}}, "Si_O_Si_bridges": 45, "oxygens_on_one_Si": 6, "O_O_bonds": 0}, "structure_from_the_learned_potentials": {"cell_angstrom": [10.5, 10.5, 29.0], "elements": "O Si Si O O Si Si O O Si O O Si O O O O O Si O O O O O O O O O Si O O Si O O O Si Si O O O Si O O O Si O O Si O O Si Si Si O Si O O O O Si O O Si Si Si O Si Si O O O O O O Hf O Hf Hf O O O O Hf Hf O Hf O O O O O O Hf Hf O O Hf Hf O O Hf O O Hf Hf O O O O Hf Hf O O Hf O O Hf O O O O O Hf O O Hf O Hf O Hf O O O O Hf O O O Hf O O O O Hf O Bi Rb O Bi O O Rb Rb O O Rb O Bi O Bi", "tags": "0111010000010110100011110101010100000000111101111010001110010101110110011122112221212211122212112211221222211112112111221212121112222212112211211111111111111111", "positions_angstrom": [[0.079, 10.281, 7.468], [5.95, 4.032, 11.477], [6.178, 7.844, 12.169], [0.739, 3.443, 9.561], [1.404, 2.57, 7.264], [7.022, 3.048, 8.942], [5.028, 10.358, 6.832], [2.867, 2.865, 5.154], [10.083, 4.404, 7.488], [9.795, 4.608, 5.876], [2.537, 8.238, 8.236], [6.295, 4.181, 9.874], [1.362, 2.436, 5.643], [9.242, 9.682, 11.628], [4.2, 0.675, 10.83], [9.0, 10.304, 5.309], [7.554, 7.81, 11.294], [5.268, 10.115, 8.411], [1.043, 3.939, 8.064], [8.203, 4.44, 5.525], [8.609, 9.248, 9.138], [4.801, 5.105, 11.82], [0.666, 3.374, 14.011], [0.745, 8.982, 10.018], [4.459, 1.349, 6.529], [1.134, 9.845, 12.728], [0.972, 0.906, 5.252], [5.048, 7.554, 11.023], [0.024, 10.211, 5.83], [0.958, 4.864, 11.942], [4.045, 9.175, 6.299], [3.874, 1.735, 12.107], [6.815, 3.069, 7.308], [0.403, 8.743, 5.309], [2.076, 5.134, 7.669], [9.358, 0.05, 8.52], [3.682, 5.298, 7.891], [0.218, 3.483, 5.116], [10.279, 6.094, 5.426], [7.656, 1.917, 5.189], [4.104, 6.248, 10.933], [0.239, 7.454, 12.057], [6.265, 6.748, 13.372], [2.442, 2.578, 12.004], [0.621, 7.326, 6.049], [3.878, 5.594, 9.469], [8.554, 3.107, 9.508], [5.501, 0.39, 9.85], [6.692, 10.141, 10.703], [2.228, 7.192, 5.839], [0.31, 9.092, 11.642], [4.264, 2.882, 6.0], [7.805, 0.562, 6.054], [8.265, 0.832, 7.599], [9.967, 2.566, 10.09], [7.305, 4.174, 12.364], [6.222, 1.748, 9.416], [6.435, 10.212, 6.05], [4.238, 3.925, 7.257], [1.196, 6.334, 11.385], [4.31, 6.599, 7.137], [1.041, 6.435, 9.778], [3.308, 7.849, 6.847], [1.023, 3.325, 12.441], [1.11, 7.826, 8.921], [9.959, 1.012, 9.653], [7.058, 3.302, 5.737], [8.034, 9.208, 10.656], [2.749, 6.704, 11.687], [5.545, 3.432, 5.12], [0.199, 7.421, 7.634], [10.234, 2.585, 11.694], [9.476, 7.131, 20.303], [1.017, 3.146, 16.845], [4.213, 3.675, 22.359], [0.332, 3.678, 23.833], [3.425, 10.013, 18.192], [10.485, 8.955, 19.723], [5.629, 5.43, 21.876], [3.099, 5.425, 22.07], [2.773, 0.174, 23.881], [4.439, 3.597, 20.21], [6.877, 1.924, 23.459], [0.089, 5.478, 19.64], [8.35, 5.425, 22.071], [6.878, 8.924, 23.459], [9.22, 5.883, 14.778], [7.022, 0.534, 20.071], [6.952, 3.278, 19.521], [8.023, 7.174, 23.883], [5.582, 3.678, 23.831], [5.626, 1.928, 21.873], [10.416, 4.383, 15.66], [1.628, 8.923, 23.46], [3.905, 3.447, 15.727], [9.665, 3.647, 20.212], [1.628, 5.424, 23.461], [4.215, 7.175, 22.36], [9.708, 0.298, 20.294], [5.672, 9.335, 18.452], [1.628, 1.924, 23.459], [0.332, 0.178, 23.832], [6.792, 4.906, 17.561], [9.465, 3.675, 22.359], [9.464, 7.177, 22.359], [0.331, 7.18, 23.835], [0.377, 1.929, 21.875], [3.271, 8.166, 17.481], [5.518, 1.742, 17.739], [6.895, 8.911, 19.928], [5.678, 5.16, 19.485], [3.1, 8.924, 22.071], [1.658, 5.56, 15.966], [7.197, 2.948, 17.029], [8.023, 0.174, 23.882], [9.799, 5.387, 17.799], [2.634, 4.25, 16.972], [6.865, 6.871, 19.433], [2.773, 7.172, 23.884], [3.099, 1.927, 22.07], [6.438, 2.023, 15.394], [8.35, 8.926, 22.071], [4.479, 1.589, 15.527], [2.774, 3.674, 23.884], [1.883, 4.925, 18.914], [9.464, 0.176, 22.358], [4.05, 0.357, 20.052], [5.409, 1.84, 19.739], [1.521, 9.872, 18.84], [4.213, 0.176, 22.358], [5.581, 0.179, 23.832], [0.379, 5.43, 21.876], [8.35, 1.926, 22.069], [5.581, 7.178, 23.834], [3.01, 6.75, 18.823], [0.378, 8.928, 21.875], [4.255, 5.318, 18.05], [1.23, 7.307, 19.507], [6.878, 5.424, 23.46], [5.628, 8.928, 21.876], [4.348, 6.932, 20.222], [8.554, 8.965, 18.749], [8.024, 3.674, 23.883], [8.574, 1.936, 19.762], [5.049, 10.055, 15.844], [8.048, 6.658, 17.535], [0.911, 7.824, 14.747], [3.05, 0.882, 16.875], [4.981, 8.174, 14.827], [6.763, 8.02, 15.96], [5.804, 9.139, 13.097], [1.633, 2.098, 19.554], [0.932, 0.871, 15.06], [8.558, 1.745, 17.844], [3.921, 1.169, 13.624], [7.758, 1.381, 12.991], [8.63, 3.449, 15.717], [6.922, 10.027, 16.84], [5.232, 2.648, 11.942], [7.318, 5.082, 14.316]]}, "structure_after_r2SCAN": {"cell_angstrom": [10.5, 10.5, 29.0], "elements": "O Si Si O O Si Si O O Si O O Si O O O O O Si O O O O O O O O O Si O O Si O O O Si Si O O O Si O O O Si O O Si O O Si Si Si O Si O O O O Si O O Si Si Si O Si Si O O O O O O Hf O Hf Hf O O O O Hf Hf O Hf O O O O O O Hf Hf O O Hf Hf O O Hf O O Hf Hf O O O O Hf Hf O O Hf O O Hf O O O O O Hf O O Hf O Hf O Hf O O O O Hf O O O Hf O O O O Hf O Bi Rb O Bi O O Rb Rb O O Rb O Bi O Bi", "tags": "0111010000010110100011110101010100000000111101111010001110010101110110011122112221212211122212112211221222211112112111221212121112222212112211211111111111111111", "positions_angstrom": [[0.079, 10.281, 7.468], [5.936, 3.864, 11.462], [6.344, 7.599, 12.081], [0.751, 3.428, 9.552], [1.404, 2.57, 7.264], [7.044, 3.002, 8.934], [5.028, 10.358, 6.832], [2.867, 2.865, 5.154], [10.083, 4.404, 7.488], [9.795, 4.608, 5.876], [2.537, 8.238, 8.236], [6.234, 4.077, 9.857], [1.362, 2.436, 5.643], [9.248, 9.527, 11.605], [4.238, 0.549, 10.73], [9.0, 10.304, 5.309], [7.65, 7.627, 11.112], [5.268, 10.115, 8.411], [1.043, 3.939, 8.064], [8.203, 4.44, 5.525], [8.642, 9.212, 9.08], [4.759, 4.916, 11.828], [0.878, 3.086, 13.923], [0.748, 8.898, 10.032], [4.459, 1.349, 6.529], [1.113, 9.702, 12.746], [0.972, 0.906, 5.252], [5.152, 7.352, 10.998], [0.024, 10.211, 5.83], [1.097, 4.746, 11.941], [4.045, 9.175, 6.299], [3.903, 1.544, 12.016], [6.815, 3.069, 7.308], [0.403, 8.743, 5.309], [2.076, 5.134, 7.669], [9.358, 0.05, 8.52], [3.682, 5.298, 7.891], [0.218, 3.483, 5.116], [10.279, 6.094, 5.426], [7.656, 1.917, 5.189], [4.137, 6.111, 10.946], [0.266, 7.309, 12.044], [6.494, 6.416, 13.182], [2.506, 2.407, 11.854], [0.621, 7.326, 6.049], [3.876, 5.523, 9.47], [8.578, 3.14, 9.478], [5.581, 0.31, 9.839], [6.717, 9.986, 10.691], [2.228, 7.192, 5.839], [0.312, 8.949, 11.647], [4.264, 2.882, 6.0], [7.805, 0.562, 6.054], [8.265, 0.832, 7.599], [9.969, 2.563, 10.065], [7.345, 3.946, 12.265], [6.386, 1.641, 9.459], [6.435, 10.212, 6.05], [4.238, 3.925, 7.257], [1.259, 6.224, 11.367], [4.31, 6.599, 7.137], [1.092, 6.366, 9.764], [3.308, 7.849, 6.847], [1.135, 3.172, 12.353], [1.129, 7.772, 8.922], [9.927, 0.997, 9.672], [7.058, 3.302, 5.737], [8.071, 9.083, 10.586], [2.8, 6.643, 11.691], [5.545, 3.432, 5.12], [0.199, 7.421, 7.634], [10.265, 2.553, 11.656], [9.782, 6.589, 19.972], [1.221, 2.744, 16.653], [4.524, 3.12, 22.026], [0.643, 3.123, 23.5], [3.78, 9.536, 17.808], [10.816, 8.419, 19.381], [5.94, 4.875, 21.543], [3.41, 4.87, 21.738], [3.084, -0.381, 23.548], [4.757, 3.056, 19.878], [7.188, 1.369, 23.126], [0.41, 4.937, 19.355], [8.662, 4.87, 21.738], [7.189, 8.368, 23.126], [9.41, 5.58, 14.726], [7.342, -0.004, 19.764], [7.261, 2.699, 19.132], [8.334, 6.618, 23.55], [5.893, 3.123, 23.498], [5.937, 1.373, 21.541], [10.612, 4.049, 15.558], [1.939, 8.368, 23.128], [4.262, 3.012, 15.523], [9.966, 3.093, 19.879], [1.939, 4.869, 23.128], [4.526, 6.62, 22.027], [10.026, -0.25, 19.955], [5.97, 8.8, 18.199], [1.939, 1.369, 23.126], [0.643, -0.377, 23.499], [7.072, 4.413, 17.286], [9.776, 3.12, 22.026], [9.775, 6.622, 22.026], [0.642, 6.624, 23.502], [0.688, 1.374, 21.542], [3.578, 7.667, 17.116], [5.784, 1.124, 17.453], [7.217, 8.38, 19.647], [5.957, 4.643, 19.145], [3.411, 8.369, 21.738], [1.931, 5.15, 15.782], [7.459, 2.433, 16.741], [8.334, -0.381, 23.549], [10.052, 4.892, 17.538], [2.893, 3.773, 16.71], [7.162, 6.348, 19.173], [3.084, 6.617, 23.551], [3.41, 1.372, 21.737], [6.674, 1.403, 15.165], [8.661, 8.37, 21.738], [4.662, 1.126, 15.302], [3.085, 3.119, 23.552], [2.211, 4.407, 18.652], [9.775, -0.379, 22.025], [4.336, -0.182, 19.713], [5.714, 1.29, 19.442], [1.84, 9.305, 18.465], [4.524, -0.379, 22.025], [5.892, -0.376, 23.499], [0.69, 4.874, 21.544], [8.661, 1.371, 21.736], [5.892, 6.623, 23.502], [3.312, 6.264, 18.483], [0.689, 8.373, 21.542], [4.541, 4.83, 17.725], [1.533, 6.76, 19.194], [7.19, 4.869, 23.128], [5.94, 8.373, 21.543], [4.633, 6.402, 19.892], [8.859, 8.444, 18.419], [8.335, 3.119, 23.55], [8.894, 1.379, 19.413], [5.111, 9.546, 15.78], [8.327, 6.213, 17.266], [1.233, 7.52, 14.664], [3.22, 0.526, 16.662], [5.101, 7.659, 14.71], [6.9, 7.507, 15.756], [5.973, 8.816, 13.103], [1.952, 1.547, 19.22], [0.848, 0.538, 15.096], [8.836, 1.19, 17.483], [3.931, 0.837, 13.463], [7.994, 1.215, 12.836], [8.823, 3.04, 15.424], [7.121, 9.565, 16.55], [5.255, 2.473, 11.939], [7.499, 4.801, 14.217]]}, "run_times": ["melt and quench of 2 cells with the learned potential PET-MAD, 64 runs (160 atoms): 1,852 to 6,949 s each on 4 vCPUs (AMD EPYC, Intel Xeon).", "r²SCAN relaxation, 125 runs (160 atoms): 99 to 931 s each on 16 vCPUs (AMD EPYC, Intel Xeon).", "HSE06 single point, 3 runs (160 atoms): 389 to 431 s each on 16 vCPUs (AMD EPYC)."]}